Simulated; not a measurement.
{"material": "amorphous Y₀.₅Zr₀.₅O₁.₂₇N₀.₃₂ on GaN", "family": "amorphous insulators on GaN and silicon carbide", "design": {"channel": "GaN", "host": "Zr", "guest": "Y", "share": 0.5, "nitrogen": 0.2}, "what": "one periodic stack of amorphous Y₀.₅Zr₀.₅O₁.₂₇N₀.₃₂ and GaN(0001), with two interfaces", "formula": "Ga120Y21Zr21H18N135O60", "method": "Quenched from the melt with the learned potential PET-MAD, and partly relaxed in r²SCAN with the channel's inner planes held. The barriers use this stack's line-up, HSE06 edges for the channel, and dielectric-dependent PBE0 edges for the vibrating glass. The channel is two mirrored halves, whose backs are capped with hydrogen and face each other across a gap.", "check_against_measurements": {"summary": "Barriers for holes were compared with 18 photoemission values from three groups, mostly of simple oxides on GaN. A change of insulator within one group's values was 0.63 eV off, against 1.03 eV for predicting no change, but among the metal oxides alone it was hardly better than predicting no change. Barriers for electrons failed the same check (1.6 eV off, no better than no change), and oxynitrides, the interface's own dipole and the other properties are unchecked.", "properties": {"barrier for holes": {"bar": "missed, with an error in a change of 0.63 eV, where 0.5 was allowed and predicting no change gives 1.03", "least_change_taken_as_resolved": "0.65 eV"}}, "failed": {"barrier for electrons": "an error in a change of 1.63 eV, against a bar of 0.50 and 1.60 for predicting no change"}}, "known_limit": "Against 12 measured cases on GaN and SiC, ten of this method's conduction edges were within about 0.8 eV, as often high as low. MgO's was about 3 eV too low, and that of an oxide of Al and Ti 1.5 eV too high. So a change in the barrier for electrons between insulators was no better than predicting none.", "caveats": ["By our own rule, a cell is partly crystallised if its cations' strongest Bragg peak is over half a perfect crystal's. Glassy ones have 0.15 to 0.4 of it, and some lie between.", "The hybrid's gaps of these glasses can miss those of real films by about 2 eV either way. Silica's is 9.9 eV against a measured 8.9 (Afanas'ev and Stesmans, 2000), and MgO's barriers on GaN are 2.3 eV for holes and 0.1 for electrons, against a measured 1.2 and 2.8 (Supardan and colleagues, 2019)."], "against_photoemission": "This very pair wasn't compared. In the check's ZrO₂ on GaN, the insulator's conduction edge over the channel's valence edge is 0.32 eV below one group's measured value, and the barrier for holes is 0.75 eV above one group's measured value. Nitrogen moves the valence edge, and this design may miss by another amount.", "quench_ps": 13.8, "partly_crystallised": false, "strongest_bragg_peak_of_the_cations": 0.317, "barriers_ev": {"electrons": 0.931, "holes": 0.416}, "r2scan_gap_at_one_k_point_ev": 2.101, "largest_force_left_ev_angstrom": 0.058, "structure_from_learned_potential": {"lattice_angstrom": [[9.567, 5.524, 0.0], [-9.567, 5.524, 0.0], [0.0, 0.0, 45.565]], "sites_fractional": [["Ga", 0.9946, 0.4923, 0.6143], ["Ga", 0.1605, 0.8246, 0.6167], ["Ga", 0.9974, 0.9907, 0.6151], ["Ga", 0.1613, 0.3244, 0.6163], ["Ga", 0.3334, 0.6621, 0.6146], ["Ga", 0.3312, 0.1616, 0.6135], ["Ga", 0.4941, 0.4915, 0.6148], ["Ga", 0.667, 0.8325, 0.6159], ["Ga", 0.5, 0.9935, 0.6154], ["Ga", 0.6668, 0.326, 0.6145], ["Ga", 0.8298, 0.6606, 0.6159], ["Ga", 0.831, 0.1588, 0.6173], ["N", 0.1641, 0.6602, 0.6019], ["N", 0.3319, 0.9933, 0.6022], ["N", 0.1641, 0.16, 0.6012], ["N", 0.3286, 0.4916, 0.6014], ["N", 0.4991, 0.829, 0.6012], ["N", 0.5001, 0.3284, 0.6015], ["N", 0.6617, 0.6617, 0.6026], ["N", 0.8324, 0.9955, 0.6014], ["N", 0.6655, 0.1591, 0.6017], ["N", 0.8302, 0.4949, 0.601], ["N", 0.9962, 0.8251, 0.6012], ["N", 0.9961, 0.3256, 0.6017], ["Ga", 0.1663, 0.6661, 0.5589], ["Ga", 0.3331, 0.9986, 0.559], ["Ga", 0.1659, 0.166, 0.5586], ["Ga", 0.3324, 0.4986, 0.5587], ["Ga", 0.5002, 0.833, 0.5585], ["Ga", 0.5004, 0.333, 0.5584], ["Ga", 0.6664, 0.6665, 0.5592], ["Ga", 0.8333, 0.9998, 0.5589], ["Ga", 0.667, 0.1655, 0.5588], ["Ga", 0.8332, 0.4999, 0.5584], ["Ga", 0.9997, 0.8323, 0.5588], ["Ga", 0.9994, 0.3319, 0.559], ["N", 0.0, 0.5, 0.5447], ["N", 0.1667, 0.8333, 0.5447], ["N", 0.0, 0.0, 0.5447], ["N", 0.1667, 0.3333, 0.5447], ["N", 0.3333, 0.6667, 0.5447], ["N", 0.3333, 0.1667, 0.5447], ["N", 0.5, 0.5, 0.5447], ["N", 0.6667, 0.8333, 0.5447], ["N", 0.5, 0.0, 0.5447], ["N", 0.6667, 0.3333, 0.5447], ["N", 0.8333, 0.6667, 0.5447], ["N", 0.8333, 0.1667, 0.5447], ["Ga", 0.0, 0.5, 0.5018], ["Ga", 0.1667, 0.8333, 0.5018], ["Ga", 0.0, 0.0, 0.5018], ["Ga", 0.1667, 0.3333, 0.5018], ["Ga", 0.3333, 0.6667, 0.5018], ["Ga", 0.3333, 0.1667, 0.5018], ["Ga", 0.5, 0.5, 0.5018], ["Ga", 0.6667, 0.8333, 0.5018], ["Ga", 0.5, 0.0, 0.5018], ["Ga", 0.6667, 0.3333, 0.5018], ["Ga", 0.8333, 0.6667, 0.5018], ["Ga", 0.8333, 0.1667, 0.5018], ["N", 0.1667, 0.6667, 0.4877], ["N", 0.3333, 1.0, 0.4877], ["N", 0.1667, 0.1667, 0.4877], ["N", 0.3333, 0.5, 0.4877], ["N", 0.5, 0.8333, 0.4877], ["N", 0.5, 0.3333, 0.4877], ["N", 0.6667, 0.6667, 0.4877], ["N", 0.8333, 1.0, 0.4877], ["N", 0.6667, 0.1667, 0.4877], ["N", 0.8333, 0.5, 0.4877], ["N", 0.0, 0.8333, 0.4877], ["N", 1.0, 0.3333, 0.4877], ["Ga", 0.1667, 0.6667, 0.4448], ["Ga", 0.3333, 1.0, 0.4448], ["Ga", 0.1667, 0.1667, 0.4448], ["Ga", 0.3333, 0.5, 0.4448], ["Ga", 0.5, 0.8333, 0.4448], ["Ga", 0.5, 0.3333, 0.4448], ["Ga", 0.6667, 0.6667, 0.4448], ["Ga", 0.8333, 1.0, 0.4448], ["Ga", 0.6667, 0.1667, 0.4448], ["Ga", 0.8333, 0.5, 0.4448], ["Ga", 0.0, 0.8333, 0.4448], ["Ga", 1.0, 0.3333, 0.4448], ["N", 0.0, 0.5, 0.4307], ["N", 0.1667, 0.8333, 0.4307], ["N", 0.0, 0.0, 0.4307], ["N", 0.1667, 0.3333, 0.4307], ["N", 0.3333, 0.6667, 0.4307], ["N", 0.3333, 0.1667, 0.4307], ["N", 0.5, 0.5, 0.4307], ["N", 0.6667, 0.8333, 0.4307], ["N", 0.5, 0.0, 0.4307], ["N", 0.6667, 0.3333, 0.4307], ["N", 0.8333, 0.6667, 0.4307], ["N", 0.8333, 0.1667, 0.4307], ["Ga", 0.0, 0.5, 0.3878], ["Ga", 0.1667, 0.8333, 0.3878], ["Ga", 0.0, 0.0, 0.3878], ["Ga", 0.1667, 0.3333, 0.3878], ["Ga", 0.3333, 0.6667, 0.3878], ["Ga", 0.3333, 0.1667, 0.3878], ["Ga", 0.5, 0.5, 0.3878], ["Ga", 0.6667, 0.8333, 0.3878], ["Ga", 0.5, 0.0, 0.3878], ["Ga", 0.6667, 0.3333, 0.3878], ["Ga", 0.8333, 0.6667, 0.3878], ["Ga", 0.8333, 0.1667, 0.3878], ["N", 0.1667, 0.6667, 0.3737], ["N", 0.3333, 1.0, 0.3737], ["N", 0.1667, 0.1667, 0.3737], ["N", 0.3333, 0.5, 0.3737], ["N", 0.5, 0.8333, 0.3737], ["N", 0.5, 0.3333, 0.3737], ["N", 0.6667, 0.6667, 0.3737], ["N", 0.8333, 1.0, 0.3737], ["N", 0.6667, 0.1667, 0.3737], ["N", 0.8333, 0.5, 0.3737], ["N", 0.0, 0.8333, 0.3737], ["N", 1.0, 0.3333, 0.3737], ["H", 0.3333, 1.0, 0.3513], ["H", 0.1667, 0.1667, 0.3513], ["H", 0.3333, 0.5, 0.3513], ["H", 0.5, 0.8333, 0.3513], ["H", 0.6667, 0.6667, 0.3513], ["H", 0.6667, 0.1667, 0.3513], ["H", 0.8333, 0.5, 0.3513], ["H", 0.0, 0.8333, 0.3513], ["H", 1.0, 0.3333, 0.3513], ["Ga", 0.0094, 0.5083, 0.0007], ["Ga", 0.1718, 0.8424, 0.9982], ["Ga", 0.0024, 0.0059, 0.9999], ["Ga", 0.1725, 0.3423, 0.9985], ["Ga", 0.3366, 0.6744, 0.9984], ["Ga", 0.3344, 0.1708, 0.0084], ["Ga", 0.5025, 0.5093, 0.9997], ["Ga", 0.67, 0.8401, 0.9998], ["Ga", 0.5018, 0.008, 0.9976], ["Ga", 0.6696, 0.339, 0.9992], ["Ga", 0.8365, 0.6713, 0.0012], ["Ga", 0.8422, 0.1759, 0.0007], ["N", 0.172, 0.6771, 0.0141], ["N", 0.3387, 0.0062, 0.0149], ["N", 0.168, 0.1722, 0.0144], ["N", 0.3373, 0.5077, 0.014], ["N", 0.5025, 0.842, 0.0133], ["N", 0.503, 0.3402, 0.0135], ["N", 0.6701, 0.6729, 0.0144], ["N", 0.8374, 0.0062, 0.0141], ["N", 0.6695, 0.1722, 0.0129], ["N", 0.8368, 0.5033, 0.0138], ["N", 0.0035, 0.8397, 0.0138], ["N", 0.0069, 0.3403, 0.0149], ["Ga", 0.1679, 0.6681, 0.0566], ["Ga", 0.3341, 0.9982, 0.0578], ["Ga", 0.1646, 0.1674, 0.0578], ["Ga", 0.3336, 0.5013, 0.0565], ["Ga", 0.5, 0.8342, 0.0562], ["Ga", 0.5026, 0.3364, 0.0577], ["Ga", 0.6673, 0.668, 0.057], ["Ga", 0.8334, 0.0004, 0.0569], ["Ga", 0.6666, 0.1667, 0.0563], ["Ga", 0.8344, 0.5004, 0.0568], ["Ga", 0.001, 0.8342, 0.0567], ["Ga", 0.001, 0.3343, 0.0571], ["N", 0.0, 0.5, 0.071], ["N", 0.1667, 0.8333, 0.071], ["N", 0.0, 0.0, 0.071], ["N", 0.1667, 0.3333, 0.071], ["N", 0.3333, 0.6667, 0.071], ["N", 0.3333, 0.1667, 0.071], ["N", 0.5, 0.5, 0.071], ["N", 0.6667, 0.8333, 0.071], ["N", 0.5, 0.0, 0.071], ["N", 0.6667, 0.3333, 0.071], ["N", 0.8333, 0.6667, 0.071], ["N", 0.8333, 0.1667, 0.071], ["Ga", 0.0, 0.5, 0.114], ["Ga", 0.1667, 0.8333, 0.114], ["Ga", 0.0, 0.0, 0.114], ["Ga", 0.1667, 0.3333, 0.114], ["Ga", 0.3333, 0.6667, 0.114], ["Ga", 0.3333, 0.1667, 0.114], ["Ga", 0.5, 0.5, 0.114], ["Ga", 0.6667, 0.8333, 0.114], ["Ga", 0.5, 0.0, 0.114], ["Ga", 0.6667, 0.3333, 0.114], ["Ga", 0.8333, 0.6667, 0.114], ["Ga", 0.8333, 0.1667, 0.114], ["N", 0.1667, 0.6667, 0.128], ["N", 0.3333, 1.0, 0.128], ["N", 0.1667, 0.1667, 0.128], ["N", 0.3333, 0.5, 0.128], ["N", 0.5, 0.8333, 0.128], ["N", 0.5, 0.3333, 0.128], ["N", 0.6667, 0.6667, 0.128], ["N", 0.8333, 1.0, 0.128], ["N", 0.6667, 0.1667, 0.128], ["N", 0.8333, 0.5, 0.128], ["N", 0.0, 0.8333, 0.128], ["N", 1.0, 0.3333, 0.128], ["Ga", 0.1667, 0.6667, 0.171], ["Ga", 0.3333, 1.0, 0.171], ["Ga", 0.1667, 0.1667, 0.171], ["Ga", 0.3333, 0.5, 0.171], ["Ga", 0.5, 0.8333, 0.171], ["Ga", 0.5, 0.3333, 0.171], ["Ga", 0.6667, 0.6667, 0.171], ["Ga", 0.8333, 1.0, 0.171], ["Ga", 0.6667, 0.1667, 0.171], ["Ga", 0.8333, 0.5, 0.171], ["Ga", 0.0, 0.8333, 0.171], ["Ga", 1.0, 0.3333, 0.171], ["N", 0.0, 0.5, 0.185], ["N", 0.1667, 0.8333, 0.185], ["N", 0.0, 0.0, 0.185], ["N", 0.1667, 0.3333, 0.185], ["N", 0.3333, 0.6667, 0.185], ["N", 0.3333, 0.1667, 0.185], ["N", 0.5, 0.5, 0.185], ["N", 0.6667, 0.8333, 0.185], ["N", 0.5, 0.0, 0.185], ["N", 0.6667, 0.3333, 0.185], ["N", 0.8333, 0.6667, 0.185], ["N", 0.8333, 0.1667, 0.185], ["Ga", 0.0, 0.5, 0.228], ["Ga", 0.1667, 0.8333, 0.228], ["Ga", 0.0, 0.0, 0.228], ["Ga", 0.1667, 0.3333, 0.228], ["Ga", 0.3333, 0.6667, 0.228], ["Ga", 0.3333, 0.1667, 0.228], ["Ga", 0.5, 0.5, 0.228], ["Ga", 0.6667, 0.8333, 0.228], ["Ga", 0.5, 0.0, 0.228], ["Ga", 0.6667, 0.3333, 0.228], ["Ga", 0.8333, 0.6667, 0.228], ["Ga", 0.8333, 0.1667, 0.228], ["N", 0.1667, 0.6667, 0.242], ["N", 0.3333, 1.0, 0.242], ["N", 0.1667, 0.1667, 0.242], ["N", 0.3333, 0.5, 0.242], ["N", 0.5, 0.8333, 0.242], ["N", 0.5, 0.3333, 0.242], ["N", 0.6667, 0.6667, 0.242], ["N", 0.8333, 1.0, 0.242], ["N", 0.6667, 0.1667, 0.242], ["N", 0.8333, 0.5, 0.242], ["N", 0.0, 0.8333, 0.242], ["N", 1.0, 0.3333, 0.242], ["H", 0.3333, 1.0, 0.2644], ["H", 0.1667, 0.1667, 0.2644], ["H", 0.3333, 0.5, 0.2644], ["H", 0.5, 0.8333, 0.2644], ["H", 0.6667, 0.6667, 0.2644], ["H", 0.6667, 0.1667, 0.2644], ["H", 0.8333, 0.5, 0.2644], ["H", 0.0, 0.8333, 0.2644], ["H", 1.0, 0.3333, 0.2644], ["O", 0.6627, 0.1557, 0.7096], ["O", 0.87, 0.0415, 0.9056], ["Y", 0.517, 0.6628, 0.6815], ["O", 0.9166, 0.5936, 0.7794], ["Zr", 0.6809, 0.5265, 0.9342], ["O", 0.6551, 0.8447, 0.6565], ["O", 0.7877, 0.7845, 0.8305], ["Y", 0.1075, 0.2556, 0.8113], ["O", 0.8143, 0.6411, 0.6559], ["O", 0.5189, 0.3781, 0.9052], ["Zr", 0.0634, 0.1835, 0.9305], ["N", 0.674, 0.6334, 0.7151], ["O", 0.5293, 0.5273, 0.9595], ["O", 0.1388, 0.8689, 0.7705], ["Zr", 0.4511, 0.2676, 0.814], ["O", 0.3072, 0.023, 0.7168], ["O", 0.4458, 0.9622, 0.7606], ["Zr", 0.4881, 0.8037, 0.7632], ["N", 0.335, 0.6782, 0.9568], ["Y", 0.7389, 0.4744, 0.7528], ["Y", 0.1216, 0.6664, 0.7563], ["O", 0.6884, 0.6827, 0.9066], ["O", 0.8533, 0.1887, 0.9602], ["Zr", 0.3172, 0.8327, 0.9331], ["Zr", 0.3109, 0.9418, 0.802], ["O", 0.9829, 0.624, 0.8349], ["Y", 0.5925, 0.6062, 0.8156], ["O", 0.0295, 0.5068, 0.9604], ["O", 0.9711, 0.8693, 0.7215], ["Zr", 0.3039, 0.2986, 0.6814], ["O", 0.166, 0.6613, 0.9084], ["O", 0.3376, 0.5101, 0.9039], ["O", 0.8317, 0.0245, 0.7131], ["N", 0.1473, 0.233, 0.7636], ["Y", 0.4814, 0.5052, 0.7452], ["O", 0.6688, 0.3545, 0.958], ["O", 0.4946, 0.0239, 0.956], ["Y", 0.1667, 0.5271, 0.6798], ["O", 0.5644, 0.4224, 0.8453], ["N", 0.1304, 0.4616, 0.8265], ["Zr", 0.9831, 0.12, 0.6801], ["O", 0.9951, 0.3206, 0.7096], ["O", 0.34, 0.1627, 0.6553], ["N", 0.2218, 0.1913, 0.9009], ["Y", 0.7955, 0.8587, 0.8776], ["O", 0.9824, 0.0777, 0.8455], ["Y", 0.6848, 0.0245, 0.9346], ["N", 0.1609, 0.8295, 0.658], ["O", 0.0197, 0.4287, 0.7658], ["Zr", 0.1554, 0.3898, 0.7424], ["O", 0.6968, 0.9662, 0.7656], ["Zr", 0.3799, 0.3913, 0.8768], ["Zr", 0.9516, 0.4492, 0.8132], ["Y", 0.7684, 0.9659, 0.81], ["O", 0.6665, 0.85, 0.9597], ["O", 0.8419, 0.6691, 0.9602], ["O", 0.7286, 0.2, 0.9007], ["Zr", 0.1483, 0.0633, 0.8623], ["O", 0.4213, 0.5579, 0.8463], ["O", 0.5217, 0.7729, 0.8084], ["Y", 0.9686, 0.7886, 0.8065], ["O", 0.9972, 0.866, 0.8862], ["N", 0.1784, 0.3394, 0.9577], ["O", 0.3277, 0.5756, 0.7589], ["Y", 0.5137, 0.6863, 0.9305], ["N", 0.5048, 0.8724, 0.9052], ["O", 0.9804, 0.4733, 0.6554], ["N", 0.8236, 0.1473, 0.6595], ["O", 0.275, 0.9426, 0.8986], ["Y", 0.1193, 0.7554, 0.871], ["O", 0.4957, 0.9864, 0.6579], ["Y", 0.8548, 0.3627, 0.9351], ["O", 0.4811, 0.101, 0.8209], ["Zr", 0.3254, 0.9892, 0.6743], ["O", 0.3383, 0.1268, 0.7752], ["O", 0.0237, 0.3335, 0.908], ["O", 0.3173, 0.4669, 0.707], ["Zr", 0.5054, 0.98, 0.8701], ["O", 0.496, 0.3251, 0.7186], ["Y", 0.681, 0.3558, 0.874], ["O", 0.1308, 0.6584, 0.7105], ["Y", 0.6537, 0.4682, 0.682], ["O", 0.9336, 0.9389, 0.7744], ["Y", 0.9808, 0.723, 0.6886], ["N", 0.1951, 0.8851, 0.9581], ["O", 0.8276, 0.4759, 0.7083], ["Y", 0.8835, 0.2008, 0.8708], ["N", 0.156, 0.3052, 0.658], ["Zr", 0.6476, 0.9843, 0.687], ["O", 0.4795, 0.4662, 0.6568], ["O", 0.3465, 0.6535, 0.6548], ["Y", 0.3919, 0.1503, 0.9207], ["Y", 0.8215, 0.1845, 0.7524], ["O", 0.6812, 0.3189, 0.6552], ["O", 0.8179, 0.3286, 0.8437], ["Zr", 0.1189, 0.0297, 0.7488], ["Zr", 0.1844, 0.5049, 0.9331], ["O", 0.6781, 0.262, 0.7622], ["O", 0.0101, 0.0168, 0.9586], ["N", 0.1632, 0.9278, 0.8319], ["N", 0.2819, 0.2479, 0.8383], ["Zr", 0.3203, 0.6476, 0.8278], ["O", 0.4914, 0.1522, 0.8795], ["N", 0.5542, 0.8171, 0.7176], ["O", 0.283, 0.744, 0.791], ["N", 0.5483, 0.4273, 0.7835], ["Zr", 0.7666, 0.831, 0.736], ["Zr", 0.4803, 0.1479, 0.743], ["O", 0.8174, 0.5043, 0.9067], ["O", 0.634, 0.7044, 0.7688], ["O", 0.1532, 0.1563, 0.7082], ["O", 0.8871, 0.1945, 0.8001], ["Zr", 0.8277, 0.3156, 0.6818], ["Y", 0.0062, 0.8426, 0.9361], ["O", 0.3322, 0.8135, 0.8486], ["O", 0.9854, 0.9799, 0.6553], ["O", 0.6914, 0.9955, 0.8535]]}, "structure_after_r2scan": {"lattice_angstrom": [[9.567, 5.524, 0.0], [-9.567, 5.524, 0.0], [0.0, 0.0, 45.565]], "sites_fractional": [["Ga", 0.9947, 0.4936, 0.6145], ["Ga", 0.1603, 0.8258, 0.6171], ["Ga", 0.9977, 0.9925, 0.6155], ["Ga", 0.1618, 0.3259, 0.6169], ["Ga", 0.3333, 0.6634, 0.6147], ["Ga", 0.3313, 0.1631, 0.6138], ["Ga", 0.4944, 0.4931, 0.6149], ["Ga", 0.667, 0.8339, 0.6161], ["Ga", 0.5002, 0.9947, 0.6156], ["Ga", 0.6667, 0.3273, 0.6146], ["Ga", 0.8302, 0.6619, 0.616], ["Ga", 0.8311, 0.1601, 0.6176], ["N", 0.1641, 0.6613, 0.602], ["N", 0.3322, 0.995, 0.6024], ["N", 0.1644, 0.1612, 0.6013], ["N", 0.3291, 0.4932, 0.6015], ["N", 0.4992, 0.8303, 0.6013], ["N", 0.5001, 0.3297, 0.6015], ["N", 0.662, 0.6632, 0.6027], ["N", 0.8326, 0.9967, 0.6015], ["N", 0.6654, 0.1603, 0.6017], ["N", 0.8304, 0.4961, 0.601], ["N", 0.9963, 0.8267, 0.6014], ["N", 0.9963, 0.3269, 0.6018], ["Ga", 0.1663, 0.6663, 0.559], ["Ga", 0.3332, 0.9988, 0.5591], ["Ga", 0.1659, 0.1662, 0.5588], ["Ga", 0.3323, 0.4987, 0.5588], ["Ga", 0.5002, 0.8332, 0.5587], ["Ga", 0.5004, 0.3332, 0.5585], ["Ga", 0.6664, 0.6668, 0.5593], ["Ga", 0.8333, 0.0001, 0.559], ["Ga", 0.667, 0.1656, 0.5589], ["Ga", 0.8333, 0.5001, 0.5585], ["Ga", 0.9997, 0.8327, 0.5589], ["Ga", 0.9995, 0.332, 0.5592], ["N", 0.0, 0.5, 0.5447], ["N", 0.1667, 0.8333, 0.5447], ["N", 0.0, 0.0, 0.5447], ["N", 0.1667, 0.3333, 0.5447], ["N", 0.3333, 0.6667, 0.5447], ["N", 0.3333, 0.1667, 0.5447], ["N", 0.5, 0.5, 0.5447], ["N", 0.6667, 0.8333, 0.5447], ["N", 0.5, 0.0, 0.5447], ["N", 0.6667, 0.3333, 0.5447], ["N", 0.8333, 0.6667, 0.5447], ["N", 0.8333, 0.1667, 0.5447], ["Ga", 0.0, 0.5, 0.5018], ["Ga", 0.1667, 0.8333, 0.5018], ["Ga", 0.0, 0.0, 0.5018], ["Ga", 0.1667, 0.3333, 0.5018], ["Ga", 0.3333, 0.6667, 0.5018], ["Ga", 0.3333, 0.1667, 0.5018], ["Ga", 0.5, 0.5, 0.5018], ["Ga", 0.6667, 0.8333, 0.5018], ["Ga", 0.5, 0.0, 0.5018], ["Ga", 0.6667, 0.3333, 0.5018], ["Ga", 0.8333, 0.6667, 0.5018], ["Ga", 0.8333, 0.1667, 0.5018], ["N", 0.1667, 0.6667, 0.4877], ["N", 0.3333, 1.0, 0.4877], ["N", 0.1667, 0.1667, 0.4877], ["N", 0.3333, 0.5, 0.4877], ["N", 0.5, 0.8333, 0.4877], ["N", 0.5, 0.3333, 0.4877], ["N", 0.6667, 0.6667, 0.4877], ["N", 0.8333, 1.0, 0.4877], ["N", 0.6667, 0.1667, 0.4877], ["N", 0.8333, 0.5, 0.4877], ["N", 0.0, 0.8333, 0.4877], ["N", 1.0, 0.3333, 0.4877], ["Ga", 0.1667, 0.6667, 0.4448], ["Ga", 0.3333, 1.0, 0.4448], ["Ga", 0.1667, 0.1667, 0.4448], ["Ga", 0.3333, 0.5, 0.4448], ["Ga", 0.5, 0.8333, 0.4448], ["Ga", 0.5, 0.3333, 0.4448], ["Ga", 0.6667, 0.6667, 0.4448], ["Ga", 0.8333, 1.0, 0.4448], ["Ga", 0.6667, 0.1667, 0.4448], ["Ga", 0.8333, 0.5, 0.4448], ["Ga", 0.0, 0.8333, 0.4448], ["Ga", 1.0, 0.3333, 0.4448], ["N", 0.0, 0.5, 0.4307], ["N", 0.1667, 0.8333, 0.4307], ["N", 0.0, 0.0, 0.4307], ["N", 0.1667, 0.3333, 0.4307], ["N", 0.3333, 0.6667, 0.4307], ["N", 0.3333, 0.1667, 0.4307], ["N", 0.5, 0.5, 0.4307], ["N", 0.6667, 0.8333, 0.4307], ["N", 0.5, 0.0, 0.4307], ["N", 0.6667, 0.3333, 0.4307], ["N", 0.8333, 0.6667, 0.4307], ["N", 0.8333, 0.1667, 0.4307], ["Ga", 0.0, 0.5, 0.3878], ["Ga", 0.1667, 0.8333, 0.3878], ["Ga", 0.0, 0.0, 0.3878], ["Ga", 0.1667, 0.3333, 0.3878], ["Ga", 0.3333, 0.6667, 0.3878], ["Ga", 0.3333, 0.1667, 0.3878], ["Ga", 0.5, 0.5, 0.3878], ["Ga", 0.6667, 0.8333, 0.3878], ["Ga", 0.5, 0.0, 0.3878], ["Ga", 0.6667, 0.3333, 0.3878], ["Ga", 0.8333, 0.6667, 0.3878], ["Ga", 0.8333, 0.1667, 0.3878], ["N", 0.1667, 0.6667, 0.3737], ["N", 0.3333, 1.0, 0.3737], ["N", 0.1667, 0.1667, 0.3737], ["N", 0.3333, 0.5, 0.3737], ["N", 0.5, 0.8333, 0.3737], ["N", 0.5, 0.3333, 0.3737], ["N", 0.6667, 0.6667, 0.3737], ["N", 0.8333, 1.0, 0.3737], ["N", 0.6667, 0.1667, 0.3737], ["N", 0.8333, 0.5, 0.3737], ["N", 0.0, 0.8333, 0.3737], ["N", 1.0, 0.3333, 0.3737], ["H", 0.3333, 1.0, 0.3513], ["H", 0.1667, 0.1667, 0.3513], ["H", 0.3333, 0.5, 0.3513], ["H", 0.5, 0.8333, 0.3513], ["H", 0.6667, 0.6667, 0.3513], ["H", 0.6667, 0.1667, 0.3513], ["H", 0.8333, 0.5, 0.3513], ["H", 0.0, 0.8333, 0.3513], ["H", 1.0, 0.3333, 0.3513], ["Ga", 0.0076, 0.5061, 0.0007], ["Ga", 0.1703, 0.84, 0.9996], ["Ga", 0.0017, 0.0041, 0.9994], ["Ga", 0.1704, 0.3403, 0.9984], ["Ga", 0.3351, 0.6726, 0.9985], ["Ga", 0.3334, 0.1688, 0.0081], ["Ga", 0.5022, 0.5082, 0.9994], ["Ga", 0.6686, 0.8385, 0.9998], ["Ga", 0.5005, 0.0062, 0.9979], ["Ga", 0.6691, 0.3381, 0.999], ["Ga", 0.8361, 0.6708, 0.0001], ["Ga", 0.8405, 0.1743, 0.0007], ["N", 0.1704, 0.6738, 0.0145], ["N", 0.3384, 0.0052, 0.0155], ["N", 0.167, 0.1705, 0.0143], ["N", 0.3367, 0.506, 0.0138], ["N", 0.5016, 0.8405, 0.0135], ["N", 0.5023, 0.339, 0.0134], ["N", 0.6702, 0.672, 0.0141], ["N", 0.8369, 0.0049, 0.0139], ["N", 0.6686, 0.1714, 0.013], ["N", 0.8362, 0.5033, 0.0136], ["N", 0.0014, 0.8382, 0.014], ["N", 0.0053, 0.3386, 0.015], ["Ga", 0.1675, 0.6674, 0.0567], ["Ga", 0.3343, 0.9984, 0.0579], ["Ga", 0.1643, 0.1672, 0.0576], ["Ga", 0.3335, 0.5011, 0.0564], ["Ga", 0.4997, 0.834, 0.0562], ["Ga", 0.5025, 0.3363, 0.0574], ["Ga", 0.6675, 0.668, 0.0567], ["Ga", 0.8334, 0.0003, 0.0566], ["Ga", 0.6665, 0.1667, 0.0562], ["Ga", 0.8343, 0.5007, 0.0565], ["Ga", 0.0001, 0.8338, 0.0566], ["Ga", 0.0008, 0.3341, 0.057], ["N", 0.0, 0.5, 0.071], ["N", 0.1667, 0.8333, 0.071], ["N", 0.0, 0.0, 0.071], ["N", 0.1667, 0.3333, 0.071], ["N", 0.3333, 0.6667, 0.071], ["N", 0.3333, 0.1667, 0.071], ["N", 0.5, 0.5, 0.071], ["N", 0.6667, 0.8333, 0.071], ["N", 0.5, 0.0, 0.071], ["N", 0.6667, 0.3333, 0.071], ["N", 0.8333, 0.6667, 0.071], ["N", 0.8333, 0.1667, 0.071], ["Ga", 0.0, 0.5, 0.114], ["Ga", 0.1667, 0.8333, 0.114], ["Ga", 0.0, 0.0, 0.114], ["Ga", 0.1667, 0.3333, 0.114], ["Ga", 0.3333, 0.6667, 0.114], ["Ga", 0.3333, 0.1667, 0.114], ["Ga", 0.5, 0.5, 0.114], ["Ga", 0.6667, 0.8333, 0.114], ["Ga", 0.5, 0.0, 0.114], ["Ga", 0.6667, 0.3333, 0.114], ["Ga", 0.8333, 0.6667, 0.114], ["Ga", 0.8333, 0.1667, 0.114], ["N", 0.1667, 0.6667, 0.128], ["N", 0.3333, 1.0, 0.128], ["N", 0.1667, 0.1667, 0.128], ["N", 0.3333, 0.5, 0.128], ["N", 0.5, 0.8333, 0.128], ["N", 0.5, 0.3333, 0.128], ["N", 0.6667, 0.6667, 0.128], ["N", 0.8333, 1.0, 0.128], ["N", 0.6667, 0.1667, 0.128], ["N", 0.8333, 0.5, 0.128], ["N", 0.0, 0.8333, 0.128], ["N", 1.0, 0.3333, 0.128], ["Ga", 0.1667, 0.6667, 0.171], ["Ga", 0.3333, 1.0, 0.171], ["Ga", 0.1667, 0.1667, 0.171], ["Ga", 0.3333, 0.5, 0.171], ["Ga", 0.5, 0.8333, 0.171], ["Ga", 0.5, 0.3333, 0.171], ["Ga", 0.6667, 0.6667, 0.171], ["Ga", 0.8333, 1.0, 0.171], ["Ga", 0.6667, 0.1667, 0.171], ["Ga", 0.8333, 0.5, 0.171], ["Ga", 0.0, 0.8333, 0.171], ["Ga", 1.0, 0.3333, 0.171], ["N", 0.0, 0.5, 0.185], ["N", 0.1667, 0.8333, 0.185], ["N", 0.0, 0.0, 0.185], ["N", 0.1667, 0.3333, 0.185], ["N", 0.3333, 0.6667, 0.185], ["N", 0.3333, 0.1667, 0.185], ["N", 0.5, 0.5, 0.185], ["N", 0.6667, 0.8333, 0.185], ["N", 0.5, 0.0, 0.185], ["N", 0.6667, 0.3333, 0.185], ["N", 0.8333, 0.6667, 0.185], ["N", 0.8333, 0.1667, 0.185], ["Ga", 0.0, 0.5, 0.228], ["Ga", 0.1667, 0.8333, 0.228], ["Ga", 0.0, 0.0, 0.228], ["Ga", 0.1667, 0.3333, 0.228], ["Ga", 0.3333, 0.6667, 0.228], ["Ga", 0.3333, 0.1667, 0.228], ["Ga", 0.5, 0.5, 0.228], ["Ga", 0.6667, 0.8333, 0.228], ["Ga", 0.5, 0.0, 0.228], ["Ga", 0.6667, 0.3333, 0.228], ["Ga", 0.8333, 0.6667, 0.228], ["Ga", 0.8333, 0.1667, 0.228], ["N", 0.1667, 0.6667, 0.242], ["N", 0.3333, 1.0, 0.242], ["N", 0.1667, 0.1667, 0.242], ["N", 0.3333, 0.5, 0.242], ["N", 0.5, 0.8333, 0.242], ["N", 0.5, 0.3333, 0.242], ["N", 0.6667, 0.6667, 0.242], ["N", 0.8333, 1.0, 0.242], ["N", 0.6667, 0.1667, 0.242], ["N", 0.8333, 0.5, 0.242], ["N", 0.0, 0.8333, 0.242], ["N", 1.0, 0.3333, 0.242], ["H", 0.3333, 1.0, 0.2644], ["H", 0.1667, 0.1667, 0.2644], ["H", 0.3333, 0.5, 0.2644], ["H", 0.5, 0.8333, 0.2644], ["H", 0.6667, 0.6667, 0.2644], ["H", 0.6667, 0.1667, 0.2644], ["H", 0.8333, 0.5, 0.2644], ["H", 0.0, 0.8333, 0.2644], ["H", 1.0, 0.3333, 0.2644], ["O", 0.6588, 0.1583, 0.7093], ["O", 0.8652, 0.0374, 0.9058], ["Y", 0.5152, 0.6665, 0.6816], ["O", 0.9171, 0.5914, 0.7794], ["Zr", 0.68, 0.5257, 0.9333], ["O", 0.6547, 0.8469, 0.6566], ["O", 0.7868, 0.7833, 0.8301], ["Y", 0.1042, 0.2581, 0.8114], ["O", 0.8166, 0.6451, 0.6559], ["O", 0.5145, 0.3724, 0.9053], ["Zr", 0.0583, 0.1792, 0.9301], ["N", 0.678, 0.6377, 0.7157], ["O", 0.5295, 0.5265, 0.9595], ["O", 0.137, 0.8681, 0.7703], ["Zr", 0.4457, 0.2702, 0.8127], ["O", 0.3048, 0.028, 0.7162], ["O", 0.4468, 0.9679, 0.7599], ["Zr", 0.4887, 0.809, 0.7635], ["N", 0.3305, 0.6738, 0.9571], ["Y", 0.7395, 0.4797, 0.7522], ["Y", 0.1237, 0.6627, 0.7569], ["O", 0.6807, 0.6776, 0.9058], ["O", 0.8481, 0.1854, 0.9603], ["Zr", 0.3121, 0.8297, 0.9339], ["Zr", 0.3105, 0.948, 0.8009], ["O", 0.9733, 0.6208, 0.8353], ["Y", 0.5905, 0.608, 0.8157], ["O", 0.0241, 0.5007, 0.9606], ["O", 0.9723, 0.8779, 0.721], ["Zr", 0.3062, 0.3023, 0.6817], ["O", 0.1592, 0.6584, 0.9093], ["O", 0.334, 0.507, 0.9044], ["O", 0.8303, 0.0303, 0.7134], ["N", 0.1487, 0.2336, 0.7647], ["Y", 0.4824, 0.5137, 0.7452], ["O", 0.6697, 0.3556, 0.9582], ["O", 0.4917, 0.0196, 0.9568], ["Y", 0.1661, 0.5314, 0.6804], ["O", 0.5571, 0.4186, 0.8453], ["N", 0.1278, 0.4657, 0.8262], ["Zr", 0.9841, 0.1261, 0.6806], ["O", 0.9941, 0.3225, 0.7091], ["O", 0.3394, 0.1649, 0.6554], ["N", 0.2166, 0.1881, 0.9007], ["Y", 0.7915, 0.8552, 0.877], ["O", 0.9795, 0.0776, 0.8454], ["Y", 0.6814, 0.0213, 0.9345], ["N", 0.1606, 0.8311, 0.6581], ["O", 0.017, 0.4233, 0.7652], ["Zr", 0.1549, 0.3862, 0.7419], ["O", 0.6958, 0.971, 0.7658], ["Zr", 0.378, 0.3914, 0.8764], ["Zr", 0.9463, 0.4475, 0.8133], ["Y", 0.7702, 0.9655, 0.8094], ["O", 0.6614, 0.8469, 0.9599], ["O", 0.8437, 0.6721, 0.959], ["O", 0.723, 0.1938, 0.9003], ["Zr", 0.1452, 0.0608, 0.8618], ["O", 0.4194, 0.5598, 0.8465], ["O", 0.5217, 0.7767, 0.8087], ["Y", 0.9672, 0.7865, 0.8063], ["O", 0.9899, 0.8611, 0.8848], ["N", 0.1731, 0.3347, 0.9578], ["O", 0.3217, 0.5778, 0.7589], ["Y", 0.5097, 0.6831, 0.9303], ["N", 0.4999, 0.8691, 0.9057], ["O", 0.9808, 0.4763, 0.6555], ["N", 0.8237, 0.1504, 0.6597], ["O", 0.2496, 0.934, 0.9019], ["Y", 0.1138, 0.7507, 0.8709], ["O", 0.4955, 0.9892, 0.6577], ["Y", 0.8512, 0.3594, 0.9343], ["O", 0.4804, 0.1075, 0.8202], ["Zr", 0.3252, 0.9909, 0.6743], ["O", 0.3364, 0.1288, 0.7744], ["O", 0.0185, 0.3296, 0.9081], ["O", 0.3192, 0.4719, 0.707], ["Zr", 0.5084, 0.9747, 0.8699], ["O", 0.4934, 0.33, 0.7178], ["Y", 0.6705, 0.3448, 0.8734], ["O", 0.1295, 0.6622, 0.711], ["Y", 0.6545, 0.4737, 0.6821], ["O", 0.9317, 0.9394, 0.7745], ["Y", 0.9804, 0.7291, 0.6891], ["N", 0.1936, 0.8803, 0.96], ["O", 0.8274, 0.4783, 0.7082], ["Y", 0.881, 0.1978, 0.8705], ["N", 0.1568, 0.3103, 0.6585], ["Zr", 0.648, 0.9875, 0.6871], ["O", 0.4804, 0.4701, 0.6568], ["O", 0.3447, 0.6561, 0.6549], ["Y", 0.3852, 0.1472, 0.9207], ["Y", 0.82, 0.1893, 0.7528], ["O", 0.681, 0.323, 0.6551], ["O", 0.8163, 0.3269, 0.8445], ["Zr", 0.1197, 0.0325, 0.749], ["Zr", 0.1809, 0.5019, 0.9331], ["O", 0.6764, 0.2668, 0.7619], ["O", 0.0113, 0.0141, 0.9583], ["N", 0.1627, 0.9259, 0.8318], ["N", 0.2774, 0.249, 0.8385], ["Zr", 0.3193, 0.6502, 0.8277], ["O", 0.4803, 0.1374, 0.8802], ["N", 0.5545, 0.8197, 0.7176], ["O", 0.2859, 0.7516, 0.7914], ["N", 0.5473, 0.4318, 0.7832], ["Zr", 0.768, 0.8366, 0.7364], ["Zr", 0.4812, 0.1522, 0.742], ["O", 0.8104, 0.4963, 0.9057], ["O", 0.6322, 0.7105, 0.7691], ["O", 0.1536, 0.168, 0.709], ["O", 0.8836, 0.1964, 0.8008], ["Zr", 0.8268, 0.3199, 0.6816], ["Y", 0.0153, 0.8442, 0.9346], ["O", 0.3293, 0.8089, 0.8506], ["O", 0.9885, 0.9872, 0.6556], ["O", 0.6917, 0.9908, 0.8537]]}, "definitions": "The barrier for holes is the channel's valence edge less the insulator's, and that for electrons is the insulator's conduction edge less the channel's. By our own rule, the glass's valence edge passes over one filled level for every 20 anions, which in oxides usually puts it 0.2 to 0.7 eV under the highest, and with nitrogen can put it further. Its conduction edge passes over up to as many empty levels that are spread over fewer than ten atoms.", "run_times": ["r²SCAN and HSE06 on the channel's crystal (4 atoms): 11 s on 16 vCPUs (Intel Xeon).", "melt, quench and vibrations of the glass with PET-MAD, 6 runs (99 atoms): 1,512 to 1,624 s each on 4 vCPUs (AMD EPYC).", "r²SCAN relaxation of the glass in the DFT code, 6 runs (99 atoms): 198 to 818 s each on 16 vCPUs (AMD EPYC, Intel Xeon).", "levels of the glass in the DFT code, once with HSE06 and twice with dielectric-dependent PBE0, 6 runs (99 atoms): 198 to 499 s each on 16 vCPUs (AMD EPYC, Intel Xeon).", "melt and quench of the insulator on the channel with PET-MAD, 10 runs (285 atoms): 1,061 to 1,895 s each on 16 vCPUs (AMD EPYC).", "r²SCAN relaxation of the stack in the DFT code, 10 runs (375 atoms): 337 to 793 s each on 16 vCPUs (AMD EPYC, Intel Xeon)."]}